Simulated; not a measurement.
{"formula": "Ag6InO8(NO3)", "space_group": "Fmm2", "property": "relaxed structure and formation energy", "method": {"name": "r²SCAN", "program": "dft", "known_error": "On oxides and halides in our tests, it missed measured formation enthalpies by 0.07 eV per atom and volumes by 1% on average. Its competing phases and elements may have used any of our builds. Put on one zero, their energies agreed within 0.13 meV per atom in nine of ten, but about one magnetic run in fifty ended in another state."}, "notes": ["A learned potential took the relaxation's first steps, and DFT finished it. No distortion of lower symmetry was looked for, except any that an order of spins or orbitals brings, so the crystal may be unstable against one.", "The hull is built from a list of measured and predicted phases of these elements, in the same method. Most of those were relaxed by a learned potential and then loosely by DFT, which in a few left the potential's cell as it was.", "In our tests the cohesive energies of 22 transition metals missed by 0.4 eV per atom on average, and a compound carries its elements' errors in proportion.", "The states at the Fermi level are averaged over about 0.1 eV.", "A label such as Ag1 counts that element's sites, in the structure's order.", "Our list of phases has no other structure of this formula, so none was compared.", "Without a U, r²SCAN can turn an insulating oxide or halide with moments into a metal.", "r²SCAN can give a metal moments that are too large, or that the real one lacks, and can choose the wrong order."], "structure": {"cell": {"a": 9.546, "b": 10.032, "c": 10.116}, "sites": [["Ag", "8b", 0.25, 0.25, 0], ["Ag", "8c", 0, 0.2459, 0.2449], ["Ag", "8d", 0.2463, 0, 0.7521], ["In", "4a", 0, 0, 0.4985], ["N", "4a", 0, 0, 0.0165], ["O", "4a", 0, 0, 0.1407], ["O", "8c", 0, 0.1084, 0.9559], ["O", "16e", 0.1406, 0.1344, 0.6333], ["O", "16e", 0.1421, 0.1345, 0.3661]], "relaxed_in": "r²SCAN", "before_relaxation": {"source": "a guess, made by putting other elements into another crystal's structure, and relaxing or resizing it with learned potentials", "space_group": "Fmm2", "cell": {"a": 9.568, "b": 10.034, "c": 10.14}, "sites": [["Ag", "8b", 0.25, 0.25, 0], ["Ag", "8c", 0, 0.2462, 0.2453], ["Ag", "8d", 0.2467, 0, 0.7516], ["In", "4a", 0, 0, 0.4979], ["N", "4a", 0, 0, 0.0178], ["O", "4a", 0, 0, 0.1419], ["O", "8c", 0, 0.1085, 0.9576], ["O", "16e", 0.1412, 0.1351, 0.6337], ["O", "16e", 0.1433, 0.1356, 0.3648]]}}, "values": {"formation_energy_eV_per_atom": -0.409, "energy_above_hull_meV_per_atom": 0, "cohesive_energy_eV_per_atom": 3.34, "band_gap_eV": 0.0, "states_at_fermi_level_per_eV_per_atom": 0.35, "unenhanced_sommerfeld_coefficient_mJ_per_K2_per_mol_of_atoms": 0.83, "density_g_per_cm3": 6.53, "volume_Å3_per_atom": 12.75, "magnetic_order": "antiferromagnetic", "kind_of_order_is_decided_in_this_method": true, "net_moment_μB_per_formula_unit": 0.0, "dimensions_of_bonding": 3, "is_polar": true, "nearest_neighbours_Å": {"N–O": 1.25, "Ag–O": 2.06, "In–O": 2.34}, "neighbours": {"Ag1 and Ag2": "6 O (4 at 2.06 to 2.14 and 2 at 2.59 to 2.81 Å)", "Ag3": "5 O (4 at 2.07 and 1 at 2.67 Å)", "In": "8 O at 2.34 Å [InO₈ cube]", "N": "3 O (2 at 1.25 and 1 at 1.26 Å)", "O1": "1 N at 1.26 Å and 4 Ag (2 at 2.67 and 2 at 2.68 Å)", "O2": "1 N at 1.25 Å and 3 Ag (1 at 2.59 and 2 at 2.81 Å)", "O3 and O4": "3 Ag at 2.06 to 2.14 Å and 1 In at 2.34 Å"}, "shortest_distances_of_other_pairs_Å": {"Ag–Ag": 3.44, "Ag–In": 3.46}, "lowest_mixture_of_other_formulas": [{"formula": "AgO", "space_group": "P2_1/c", "share_of_atoms": 0.421, "formation_energy_eV_per_atom": -0.156, "structure_is_from": "the Materials Project"}, {"formula": "AgNO3", "space_group": "Pbca", "share_of_atoms": 0.263, "formation_energy_eV_per_atom": -0.3, "structure_is_from": "the Materials Project"}, {"formula": "AgInO2", "space_group": "P6_3/mmc", "share_of_atoms": 0.21, "formation_energy_eV_per_atom": -1.243, "structure_is_from": "the Materials Project"}, {"formula": "O2", "space_group": "C2/m", "share_of_atoms": 0.105, "formation_energy_eV_per_atom": -0.028, "structure_is_from": "the Materials Project"}], "energy_above_that_mixture_meV_per_atom": 0}, "notes_on_the_results": {"notes": ["Through its 6 O, Ag1 shares edges with 2 Ag and 2 In, and corners with 8 Ag (Ag–O–Ag 110 to 120°) and 2 N. Through its 6 O, Ag2 shares edges with 4 Ag and 2 In, and corners with 5 Ag (Ag–O–Ag 110 to 134°) and 2 N. Through its 5 O, Ag3 shares edges with 2 Ag and 2 In, and corners with 7 Ag (Ag–O–Ag 112 to 130°) and 1 N. Through its 8 O, In shares edges with 12 Ag. Through its 3 O, N shares corners with 10 Ag.", "The formation energy is relative to fcc Ag, tetragonal In, N₂ molecules and O₂ molecules.", "The relaxed crystal is itself among the listed phases, one built by analogy with a form of Ag₆HgNO₁₁."]}, "run_times": {"relaxation_and_ground_state": ["The learned potential PET-MAD, first guess at the structure, which DFT may not use (19 atoms): 16 s on 4 vCPUs (AMD EPYC).", "r²SCAN single point, 9 runs (19 atoms): from 30 s (75 k-points, light settings) to 2.7 min (4×4×4 k-mesh, spin-polarised) on 4 vCPUs, summing to 12 min.", "r²SCAN single point, 5 runs (spin-polarised, light settings): from 23 s to 44 s (both of those: 38 atoms, 36 k-points) on 16 vCPUs (AMD EPYC), summing to 2.6 min.", "r²SCAN relaxation, 3 runs (19 atoms): from 24 s (7×7×7 k-mesh, 2 steps) to 92 s (7×7×7 k-mesh, spin-polarised, 5 steps) on 16 vCPUs (AMD EPYC), summing to 2.4 min.", "r²SCAN single point with band energies (19 atoms, 7×7×7 k-mesh, bands at 282 k-points, spin-polarised): 82 s on 16 vCPUs (AMD EPYC).", "Together these used 2.5 vCPU-hours."]}}